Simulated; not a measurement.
{"formula": "CaLa5Ga3", "space_group": "P6_3/mcm", "property": "plasma frequency and Fermi velocity", "method": {"name": "r²SCAN", "program": "The DFT code and BoltzTraP2 26.3.1", "known_error": "In our tests on 28 metals, its plasma frequencies missed the measured ones by 13% in the median and were mostly too high, most of all in the magnets Fe and FeSn, at 1.7 and 2.6 times the measured."}, "notes": ["BoltzTraP2 interpolated the bands from 616 irreducible k-points. The sums over the Fermi surface are at 300 K, without spin–orbit coupling. The plasma frequency is Drude's, unscreened. All electrons are taken to have one mean free path λ, which isn't calculated. Correlations that make electrons heavier are left out."], "structure": {"cell": {"a": 9.321, "c": 6.954}, "sites": [["Ca", "2b", 0, 0, 0], ["La", "4d", "1/3", "2/3", 0], ["La", "6g", 0.3372, 0, 0.25], ["Ga", "6g", 0.6745, 0, 0.25]], "relaxed_in": "r²SCAN", "starting_structure": "a calculated one from the Alexandria database"}, "values": {"plasma_frequency_eV": 2.34, "rms_fermi_velocity_1e5_m_per_s": 2.75, "resistivity_times_mean_free_path_1e-16_ohm_m2": 25.7, "lowest_plasma_frequency_eV": 1.96, "highest_plasma_frequency_eV": 2.95, "resistivity_times_mean_free_path_along_best_axis_1e-16_ohm_m2": 15.1, "resistivity_times_mean_free_path_along_worst_axis_1e-16_ohm_m2": 39.7}, "ground_state": {"method": "r²SCAN", "program": "dft", "energy_above_hull_meV_per_atom": 38, "magnetic_order": "none"}, "notes_on_the_results": {"notes": ["The plasma frequency is 1.96 eV in the ab plane and 2.95 along c, with a root mean square of 2.34. On their own k-mesh, these sums have 0.80 states per eV and atom at the Fermi level.", "The resistivity times λ is 39.7 × 10⁻¹⁶ Ω m² in the ab plane and 15.1 along c, with a harmonic mean of 25.7."]}, "run_times": {"this_property": ["r²SCAN single point with band energies, 9 runs (18 atoms, 150 k-points): from 11 s (bands at 20 k-points) to 2.9 min (bands at 320 k-points) on 16 vCPUs, summing to 8.7 min.", "BoltzTraP2, band interpolation and Boltzmann transport, 5 runs (18 atoms): from 2 s (12 bands, 48 irreducible k-points) to 11 s (12 bands, 616 irreducible k-points) on 4 vCPUs, summing to 27 s.", "Together these used 2.4 vCPU-hours."]}}